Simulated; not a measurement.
{"formula": "Ni5In", "space_group": "Cmmm", "property": "magnetic ground state among collinear orders", "method": {"name": "r²SCAN", "program": "dft", "known_error": "On metals of V to Ni other than oxides and halides in our tests, it told rightly whether a magnet has a net moment or is an antiferromagnet in 82 of 96, made strong magnets' net moments 14% too large on average, and gave moments to 13 of 22 that have no magnetic order. Its competing phases and elements may have used any of our builds. Put on one zero, their energies agreed within 0.13 meV per atom in nine of ten, but about one magnetic run in fifty ended in another state."}, "notes": ["The moments are spins alone, and a site's is that within a sphere whose radius is about 0.4 of its atom's shortest bond.", "A label such as Ni1 counts that element's sites, in the structure's order.", "Moments that are too large can reverse the polarisation's sign, as they do in iron.", "In our tests r²SCAN made most magnetic metals' net moments too large, a few by over half. A weak moment can be several times too large, and even a large one may not be real."], "caution": "Some of these results are doubtful; see the notes after them.", "values": {"magnetic_order": "ferromagnetic", "kind_of_order_is_decided_in_this_method": true, "net_moment_μB_per_formula_unit": 2.46, "magnetisation_T": 0.4, "site_moments_μB": {"Ni1": 0.38, "Ni2": 0.58, "Ni3": 0.63}, "spin_polarisation_at_fermi_level_percent": -64, "list_of_orders": [{"order": "parallel spins", "energy_meV_per_magnetic_atom": 0}, {"order": "spins opposed in half of the Ni2–Ni2 pairs at 2.43 Å, none of the Ni2–Ni3 pairs at 2.43 Å, none of the Ni1–Ni1 pairs at 3.62 Å and none of the Ni3–Ni3 pairs at 3.62 Å (0.3 μB on Ni)", "energy_meV_per_magnetic_atom": 32}, {"order": "spins opposed in all of the Ni2–Ni2 pairs at 2.43 Å, all of the Ni2–Ni3 pairs at 2.43 Å, none of the Ni1–Ni1 pairs at 3.62 Å and none of the Ni3–Ni3 pairs at 3.62 Å (0.2 μB on Ni)", "energy_meV_per_magnetic_atom": 34}]}, "structure": {"cell": {"a": 3.658, "b": 10.823, "c": 3.62}, "sites": [["Ni", "2a", 0, 0, 0], ["Ni", "4i", 0, 0.324, 0], ["Ni", "4j", 0, 0.1739, 0.5], ["In", "2c", 0.5, 0, 0.5]], "relaxed_in": "r²SCAN", "starting_structure": "a calculated one from the Alexandria database"}, "ground_state": {"method": "r²SCAN", "program": "dft", "energy_above_hull_meV_per_atom": 72}, "notes_on_the_results": {"notes": ["By their coarse meshes of k-points, the list's energies can be several meV off.", "The polarisation is averaged over about 0.1 eV, and is negative since it favours the minority spin.", "This is the lowest state found from 27 collinear starts. The list's distances and energies, per Ni, are from rougher runs with fewer k-points, on the structure relaxed from parallel spins. With the two compared states relaxed and with the full k-points, the best other state lies 31 meV per Ni higher. The list leaves out further states, from +35 up."]}}